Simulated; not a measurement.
{"formula": "CoPt", "space_group": "R-3m", "property": "magnetic ground state among collinear orders", "method": {"name": "r²SCAN", "program": "dft", "known_error": "On metals of V to Ni other than oxides and halides in our tests, it told rightly whether a magnet has a net moment or is an antiferromagnet in 82 of 96, made strong magnets' net moments 14% too large on average, and gave moments to 13 of 22 that have no magnetic order. Its competing phases and elements may have used any of our builds. Put on one zero, their energies agreed within 0.13 meV per atom in nine of ten, but about one magnetic run in fifty ended in another state."}, "notes": ["The moments are spins alone, and a site's is that within a sphere whose radius is about 0.4 of its atom's shortest bond.", "The values with spin–orbit coupling rest on a further run, with no atom moved and the spins started along c. All the others leave it out.", "Moments that are too large can reverse the polarisation's sign, as they do in iron.", "r²SCAN puts the magnetic metals Cr, Fe and Co too low in energy beside many of their compounds, so one that has been made can seem unstable, most of all where that element is among its competing phases.", "In our tests r²SCAN made most magnetic metals' net moments too large, a few by over half. A weak moment can be several times too large, and even a large one may not be real."], "caution": "Some of these results are doubtful; see the notes after them.", "values": {"magnetic_order": "ferromagnetic", "kind_of_order_is_decided_in_this_method": true, "net_moment_μB_per_formula_unit": 2.22, "magnetisation_T": 0.97, "site_moments_μB": {"Co": 2.1, "Pt": 0.25}, "spin_polarisation_at_fermi_level_percent": -55, "with_spin_orbit": {"sizes_of_spin_moments_μB": {"Co": 2.09, "Pt": 0.26}, "net_spin_moment_μB_per_formula_unit": 2.22}, "without_it_on_the_same_k_points": {"sizes_of_spin_moments_μB": {"Co": 2.1, "Pt": 0.27}, "net_spin_moment_μB_per_formula_unit": 2.24}, "list_of_orders": [{"order": "parallel spins", "energy_meV_per_magnetic_atom": 0}, {"order": "spins opposed in none of the Co–Co pairs at 2.43 Å and all at 6.72 Å", "energy_meV_per_magnetic_atom": 10.6}, {"order": "spins opposed in 1/6 of the Co–Co pairs at 2.43 Å and none at 6.72 Å", "energy_meV_per_magnetic_atom": 121}, {"order": "spins opposed in 1/6 of the Co–Co pairs at 2.43 Å and half at 6.72 Å", "energy_meV_per_magnetic_atom": 124}, {"order": "spins opposed in all of the Co–Co pairs at 2.43 Å and all at 6.72 Å", "energy_meV_per_magnetic_atom": 225}]}, "measured": ["Measured on CoPt (CuAuI type, P4/mmm): ordered moment 1.6 μB (for Co, atomically ordered).", "Measured on CoPt (CuAuI type, P4/mmm): ordered moment 0.25 μB (for Pt, ordered).", "Measured on CoPt (P4/mmm): ordered moment 0.3 μB (for Pt).", "Measured on CoPt (P4/mmm): ordered moment 1.7 μB (for Co, on a powder).", "Measured on CoPt (L1_0, P4/mmm): saturation magnetisation 1.01 T.", "Measured on CoPt (L1_0, P4/mmm): saturation magnetisation 1.01 T (298 K).", "Measured on CoPt (tetragonal, P4/mmm): saturation magnetisation 1 T.", "Measured on CoPt (tetragonal, P4/mmm): saturation moment per atom 1.18 μB (low temperature).", "Measured on CoPt (CuAu type, P4/mmm): saturation moment per atom 1 μB (0 K, ordered state).", "Measured on CoPt (L1_0, P4/mmm): saturation moment per atom 0.95 μB (sample only partially ordered, neutron diffraction)."], "structure": {"cell": {"a": 2.68, "c": 25.781}, "sites": [["Co", "6c", 0, 0, 0.1304], ["Pt", "6c", 0, 0, 0.3811]], "relaxed_in": "r²SCAN", "starting_structure": "a calculated one from the Alexandria database"}, "ground_state": {"method": "r²SCAN", "program": "dft", "energy_above_hull_meV_per_atom": 122}, "notes_on_the_results": {"notes": ["By their coarse meshes of k-points, the list's energies can be several meV off.", "The polarisation is averaged over about 0.1 eV, and is negative since it favours the minority spin.", "Another structure of this formula, a measured one (COD 1525472) in space group P4/mmm, lies 120 meV per atom below the crystal.", "This is the lowest state found from 13 collinear starts. The list's distances and energies, per Co, are from rougher runs with fewer k-points, on the structure relaxed from parallel spins. With the two compared states relaxed and with the full k-points, the best other state lies 12.2 meV per Co higher. The list leaves out further states, from +174 up."]}}